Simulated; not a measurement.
{"material": "amorphous La₅₈Sr₄₂ oxide", "nominal_atomic_percent": {"La": 25.33, "O": 56.33, "Sr": 18.34}, "how_its_cells_were_made": "The learned potential PET-MAD-S 1.6 cooled 6 melts of about 103 atoms (starting temperature 3800 to 4400 K) at 84 to 290 K/ps, with its pressure corrected to DFT's, to 45% of their starting temperature, and then to 300 K in a few ps. VASP, in r²SCAN+rVV10 without spin, then relaxed each glass's atoms and volume at 0 K. Springs kept the hot anions from pairing. So fast a quench leaves more disorder than a real glass has, and the composition may really crystallise or unmix.", "cell": "Number 3 of 6. One cell's values scatter about the glass's.", "atoms_in_the_cell": {"La": 26, "O": 57, "Sr": 18}, "structure": {"method": "A learned potential's quench, last relaxed in r²SCAN+rVV10 by our DFT code.", "cubic_cell_side_angstrom": 12.252, "positions_angstrom": {"La": [[10.75, 1.68, 11.91], [11.3, 7.26, 12.08], [7.47, 1.02, 6.03], [8.16, 3.23, 3.42], [10.67, 10.75, 5.54], [10.1, 0.55, 8.4], [1.3, 4.37, 11.9], [9.47, 6.87, 4.93], [4.23, 11.74, 6.33], [7.09, 3.31, 9.36], [0.45, 11.16, 10.33], [6.13, 5.58, 3.66], [8.59, 4.77, 0.33], [2.12, 1.19, 0.74], [7.92, 11.39, 2.89], [10.45, 3.36, 5.91], [9.12, 10.34, 11.73], [5.24, 10.61, 0.39], [4.89, 4.03, 0.3], [3.63, 5.75, 9.26], [4.19, 9.29, 9.3], [6.94, 7.31, 10.56], [1.15, 2.58, 8.78], [11.09, 1.08, 2.79], [10.35, 4.81, 9.48], [9.99, 8.64, 8.41]], "O": [[11.35, 9.53, 11.46], [2.36, 10.83, 9.11], [2.55, 7.6, 8.09], [0.04, 11.54, 3.83], [11.91, 2.76, 4.1], [1.97, 6.37, 5.09], [3.24, 0.6, 4.55], [11.15, 4.9, 11.79], [8.18, 9.29, 9.84], [8.45, 4.75, 5.41], [2.68, 1.75, 7.34], [0.2, 12.13, 0.25], [1.11, 5.76, 1.62], [1.48, 4.72, 9.45], [9.67, 11.97, 1.28], [11.67, 3.92, 7.68], [8.72, 11.28, 6.97], [8.99, 7.13, 12.05], [10.88, 7.91, 1.99], [6.24, 11.62, 4.81], [5.19, 4.22, 8.38], [8.58, 7.72, 6.86], [5.46, 7.24, 8.74], [9.63, 2.77, 1.58], [6.39, 0.13, 1.55], [4.79, 8.5, 11.5], [9.05, 3.09, 10.86], [11.26, 5.52, 4.94], [9.08, 1.05, 4.1], [2.9, 9.92, 5.67], [7.45, 9.8, 1.04], [6.25, 2.57, 4.64], [4.44, 5.81, 2.18], [3.34, 2.92, 1.78], [8.21, 5.48, 9.13], [3.27, 5.54, 11.55], [5.45, 10.11, 7.53], [8.74, 2.36, 7.63], [11.19, 6.93, 9.31], [6.98, 7.55, 4.26], [5.22, 11.28, 10.5], [11.49, 8.56, 6.1], [4.89, 5.38, 5.48], [8.77, 5.5, 2.61], [6.59, 5.21, 11.48], [11.28, 0.87, 6.46], [9.15, 9.74, 4.12], [6.75, 3.48, 1.64], [8.87, 0.05, 10.55], [2.35, 2.21, 10.91], [1.67, 8.94, 2.1], [5.77, 2.32, 11.0], [3.52, 11.75, 1.48], [11.83, 1.17, 9.88], [0.21, 2.62, 1.05], [11.41, 10.62, 8.41], [5.79, 1.06, 7.67]], "Sr": [[11.36, 4.56, 2.45], [7.05, 11.3, 8.96], [4.57, 3.1, 6.39], [7.54, 1.46, 0.06], [1.14, 1.25, 5.39], [6.87, 5.94, 7.13], [3.16, 7.38, 0.9], [11.9, 10.18, 1.64], [7.17, 9.47, 5.83], [4.89, 1.3, 2.99], [2.61, 4.76, 3.34], [1.23, 9.5, 7.32], [8.48, 7.95, 2.14], [4.2, 1.07, 9.65], [3.77, 7.55, 5.94], [0.51, 6.14, 7.03], [0.48, 7.53, 3.66], [2.46, 10.75, 3.44]]}}, "density": {"method": "The volume that VASP's r²SCAN+rVV10 gave after the learned potential's quench.", "known_error": "It was 4% from the measured density (root mean square) in 45 oxide glasses and dense films.", "g_per_cm3": 5.51}, "thermal_conductivity": {"method": "Calculated by the harmonic theory of Allen and Feldman, in r²SCAN+rVV10 without spin, by our plane-wave PAW DFT code. That relaxed the cell's atoms again at its volume, to 0.003 eV/Å, and found its force constants by perturbation theory, at 500 eV and Γ. They were interpolated to 4×4×4 wavevectors, with the long-ranged forces of the Born charges. A mode's diffusivity sums its couplings to the others by the heat flux, and we gave that sum's delta function a Gaussian's standard deviation of 0.72 meV, which is four spacings of the lower half of the modes. The modes have Bose–Einstein statistics, and the structure is frozen at every temperature. Anharmonicity, the long free paths of sound waves, any electrons' heat and a film's interfaces are left out.", "known_error": "It usually reads low, and it failed its check on films. For about 55 bulk oxide glasses at room temperature, it gave a median 0.8 of the measured value, and 0.65 to 1.1 for eight in ten. About a quarter of those were measured as diffusivities, which we multiplied by our own heat capacities. For 19 oxide and nitride films the median was 0.8 too, but that range was 0.5 to 1.6, and it predicted the changes between one laboratory's films no better than assuming none. In–Zn and In–Ga–Zn oxides read 0.45 to 0.75, and no oxide of Hf or Zr could be checked. Other temperatures are nearly unchecked, and the cold values can be much lower still, as Si₃N₄'s was at 100 K.", "at_300_k_w_per_m_k": 0.705, "along_x_y_and_z_at_300_k_w_per_m_k": [0.708, 0.68, 0.725], "by_temperature_w_per_m_k": {"100 K": 0.454, "150 K": 0.57, "200 K": 0.637, "250 K": 0.678, "300 K": 0.705, "400 K": 0.734, "500 K": 0.749, "600 K": 0.758}}, "dielectric_response": {"method": "Perturbation theory in r²SCAN+rVV10 by our DFT code, on a shifted 2×2×2 mesh, with the ions' part from the harmonic modes at Γ. One soft mode can dominate that part in a cell.", "known_error": "These weren't themselves checked against measurements. In 356 oxide cells both constants were a median 2% above those of a method in VASP, whose static constant erred by about 25% against measured oxides. That one was 1.6 to 1.8 times too high for five of nine films with much La or Zr, and only 0.4 to 0.6 of the four highest measured constants, those of Nb₂O₅, SrTa₂O₆, LaLuO₃ and a bismuth borate.", "electronic_dielectric_constant": 3.93, "static_dielectric_constant": 25.1, "mean_born_charges_e": {"La": 3.89, "O": -2.54, "Sr": 2.43}}, "notes_on_the_results": {"remarks": ["3 of the 6 melts showed Bragg peaks at first, and ended amorphous only when cooled again, faster."]}, "run_times": ["r²SCAN+rVV10 relaxation, perturbation theory with a field and Allen–Feldman sums in our DFT code (101 atoms): 926 s on 16 vCPUs (AMD EPYC)."]}